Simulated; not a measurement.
{"formula": "C10H9BrCuNS", "space_group": "P-1", "property": "orbital make-up of the electronic states", "method": {"name": "r²SCAN+rVV10, with Löwdin's projections of the states", "program": "our DFT code", "known_error": "In our tests on 61 crystals, our DFT code and VASP agreed within 0.05 eV on a centre and 1 point on a share nine times in ten, but another choice of orbitals often changes a share by 10 to 60% of itself, and typically moves a centre by 0.1 eV, or by 0.3 for an early metal's d and 0.7 for a metal's p."}, "notes": ["Our DFT code projects the states on free atoms' orbitals, made orthogonal by Löwdin's method, and our own script averages over energy, so counts and shares are approximate.", "A shell's centre is the mean energy of the middle 80% of its filled states, over all its element's atoms, and its marks are the means around their 10% and 90% points. Its count includes its share of the bonds, so a formally empty shell has one too.", "Energies are from the valence-band top, and states are counted down to −12 eV. A shell may have gaps between its marks, so its centre is a mean and needn't be a level. Weight in a distant band can pull a mark far out, and the centre too.", "The shares of the highest filled and the lowest empty state are means over any states that are degenerate with them. Those within 0.3 eV can differ, since a flatter band nearby can outweigh that state.", "The rest of the states lies in shells that aren't named, such as most elements' outer s, or in no orbital, as between the atoms. Most metals' empty p shells aren't projected on, so their neighbours' counts and shares take in part of that weight.", "These states are calculated without spin–orbit coupling, which would split Br 4p.", "The remaining notes are on the crystal's structure and ground state.", "r²SCAN binds monovalent Cu in halides too weakly against divalent Cu and the metal, by 0.3 to 0.5 eV for each Cu atom in our tests against measurement. So it makes the real CuCl, CuBr and CuI unstable, and halides with less Cu too stable.", "r²SCAN+rVV10 puts Cu's and Ag's filled d levels too high, so such a compound's gap is typically 0.6 to 1.1 eV too narrow, and can close."], "caution": "Some of these results are doubtful; see the notes after them.", "values": {"filled_shells": {"N 2p": {"electrons_per_atom": 2.7, "centre_eV": -6.52, "lower_mark_eV": -10.2, "upper_mark_eV": -2.3}, "H 1s": {"electrons_per_atom": 0.7, "centre_eV": -6.67, "lower_mark_eV": -10.3, "upper_mark_eV": -4.3}, "Cu 3d": {"electrons_per_atom": 9.7, "centre_eV": -1.32, "lower_mark_eV": -3.3, "upper_mark_eV": -0.5}, "C 2p": {"electrons_per_atom": 2.8, "centre_eV": -5.68, "lower_mark_eV": -9.8, "upper_mark_eV": -2.1}, "S 3p": {"electrons_per_atom": 3.8, "centre_eV": -4.66, "lower_mark_eV": -8.8, "upper_mark_eV": -1.9}, "Br 4p": {"electrons_per_atom": 5.6, "centre_eV": -2.9, "lower_mark_eV": -4.3, "upper_mark_eV": -0.8}}, "shares_within_0.3_eV_of_the_valence_band_top_percent": {"Cu 3d": 58, "Br 4p": 23, "C 2p": 9, "S 3p": 1, "the rest": 9}, "shares_within_0.3_eV_of_the_conduction_band_bottom_percent": {"C 2p": 69, "S 3p": 8, "N 2p": 7, "Cu 3d": 5, "H 1s": 1, "Br 4p": 1, "the rest": 8}, "shares_of_the_highest_filled_state_percent": {"Cu 3d": 58, "Br 4p": 23, "C 2p": 10, "S 3p": 1, "the rest": 8}, "shares_of_the_lowest_empty_state_percent": {"C 2p": 68, "S 3p": 7, "N 2p": 6, "Cu 3d": 6, "H 1s": 2, "Br 4p": 2, "the rest": 9}}, "structure": {"cell": {"a": 7.515, "b": 7.844, "c": 9.336, "alpha": 94.02, "beta": 96.01, "gamma": 110.15}, "sites": [["N", "2i", 0.1444, 0.4594, 0.3297], ["H", "2i", -0.014, 0.4244, 0.1286], ["H", "2i", 0.0132, 0.6287, 0.236], ["H", "2i", 0.2264, 0.833, 0.4133], ["H", "2i", 0.2432, 0.9026, 0.1703], ["H", "2i", 0.3328, 0.5574, 0.0859], ["H", "2i", 0.3776, 0.9787, 0.6601], ["H", "2i", 0.4054, 0.47, 0.784], ["H", "2i", 0.4426, 0.8874, 0.0755], ["H", "2i", 0.4708, 0.7999, 0.8428], ["Cu", "2i", 0.0312, 0.1085, 0.1629], ["C", "2i", 0.0879, 0.5389, 0.2022], ["C", "2i", 0.1256, 0.2822, 0.3235], ["C", "2i", 0.2301, 0.568, 0.4605], ["C", "2i", 0.2582, 0.6398, 0.1326], ["C", "2i", 0.265, 0.7538, 0.4932], ["C", "2i", 0.2807, 0.4669, 0.565], ["C", "2i", 0.3176, 0.8187, 0.1258], ["C", "2i", 0.3505, 0.8347, 0.6319], ["C", "2i", 0.3681, 0.5492, 0.7035], ["C", "2i", 0.402, 0.7339, 0.7356], ["S", "2i", 0.2142, 0.2408, 0.4898], ["Br", "2i", 0.1996, 0.1737, 0.938]], "relaxed_in": "r²SCAN+rVV10", "starting_structure": "a measured one from the Crystallography Open Database"}, "ground_state": {"method": "r²SCAN+rVV10", "program": "our DFT code", "energy_above_hull_meV_per_atom": 264, "magnetic_order": "none"}, "notes_on_the_results": {"notes": ["What a shell has below the lowest energy that is counted, as in the 2s bands of N, O and F, is left out, so its count can be short. That limit may run through a band here, so the marks and centres of N 2p and H 1s may depend on it.", "The remaining notes are on the crystal's structure and ground state.", "Its volume ends 7% smaller than in the measured structure from which it began. The calculation leaves out thermal and zero-point expansion."]}, "run_times": {"this_property": ["Our DFT code, r²SCAN+rVV10 single point with density of states (46 atoms, 48 k-points, 384-point k-mesh for the density of states): 86 s on 16 vCPUs (AMD EPYC)."]}}